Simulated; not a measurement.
{"formula": "MgIn8Sn2", "space_group": "P4/mmm", "property": "relaxed structure and formation energy", "method": {"name": "r²SCAN", "program": "dft", "known_error": "On alloys and other crystals with few anions or none in our tests, it missed measured formation enthalpies by 0.05 eV per atom and volumes by 1.5% on average. Its competing phases and elements may have used any of our builds. Put on one zero, their energies agreed within 0.13 meV per atom in nine of ten, but about one magnetic run in fifty ended in another state."}, "notes": ["A learned potential took the relaxation's first steps, and DFT finished it. No distortion of lower symmetry was looked for, except any that an order of spins or orbitals brings, so the crystal may be unstable against one.", "The hull is built from a list of measured and predicted phases of these elements, in the same method. Most of those were relaxed by a learned potential and then loosely by DFT, which in a few left the potential's cell as it was.", "The states at the Fermi level are averaged over about 0.1 eV.", "A label such as In1 counts that element's sites, in the structure's order.", "The formation energy is relative to hcp Mg, tetragonal In and grey Sn.", "Our list of phases has no other structure of this formula, so none was compared.", "r²SCAN puts grey tin, the reference for Sn, about 0.1 eV per atom too far below white tin, the metal (against the real difference in Mehl et al., arXiv:2010.07168). So a metal's formation energy can be about 0.1 eV too high for each Sn atom, as our fit to measured intermetallics also finds, with a wide scatter. That changes its energy above the hull only where elemental Sn is a competing phase."], "values": {"formation_energy_eV_per_atom": 0.06, "energy_above_hull_meV_per_atom": 109, "cohesive_energy_eV_per_atom": 2.43, "band_gap_eV": 0.0, "states_at_fermi_level_per_eV_per_atom": 0.44, "unenhanced_sommerfeld_coefficient_mJ_per_K2_per_mol_of_atoms": 1.03, "density_g_per_cm3": 6.58, "volume_Å3_per_atom": 27.06, "magnetic_order": "none", "formation_energy_with_spin_orbit_eV_per_atom": 0.06, "band_gap_with_spin_orbit_eV": 0.0, "states_at_fermi_level_with_spin_orbit_per_eV_per_atom": 0.44, "dimensions_of_bonding": 3, "is_polar": false, "nearest_neighbours_Å": {"Mg–In": 3.05, "In–In": 3.11, "In–Sn": 3.18}, "neighbours": {"Mg": "8 In at 3.05 Å and 2 Sn at 3.35 Å", "In1": "8 In (4 at 3.27 and 4 at 3.71 Å) and 4 Sn at 3.34 Å", "In2": "8 In (4 at 3.24 and 4 at 3.27 Å) and 4 Sn at 3.71 Å", "In3": "2 Mg at 3.05 Å, 7 In (1 at 3.11, 2 at 3.24 and 4 at 3.71 Å) and 2 Sn at 3.18 Å", "Sn": "12 In (4 at 3.18, 4 at 3.34 and 4 at 3.71 Å) and 1 Mg at 3.35 Å"}, "lowest_mixture_of_other_formulas": [{"formula": "In", "space_group": "Cmce", "share_of_atoms": 0.727, "formation_energy_eV_per_atom": -0.019, "lies_below_the_elements_reference": true, "structure_is_by_analogy": true}, {"formula": "Mg2Sn", "space_group": "Fm-3m", "share_of_atoms": 0.136, "formation_energy_eV_per_atom": -0.26, "structure_is_from": "the Materials Project"}, {"formula": "Sn", "share_of_atoms": 0.136}], "energy_above_that_mixture_meV_per_atom": 109}, "structure": {"cell": {"a": 5.244, "c": 10.822}, "sites": [["Mg", "1a", 0, 0, 0], ["In", "2e", 0, 0.5, 0.5], ["In", "2h", 0.5, 0.5, 0.3194], ["In", "4i", 0, 0.5, 0.1437], ["Sn", "2g", 0, 0, 0.3094]], "relaxed_in": "r²SCAN", "before_relaxation": {"source": "a calculated one from the Alexandria database", "space_group": "P4/mmm", "cell": {"a": 5.267, "c": 10.98}, "sites": [["Mg", "1a", 0, 0, 0], ["In", "2e", 0, 0.5, 0.5], ["In", "2h", 0.5, 0.5, 0.3185], ["In", "4i", 0, 0.5, 0.1456], ["Sn", "2g", 0, 0, 0.3198]]}}, "notes_on_the_results": {"notes": ["The values with spin–orbit coupling rest on a further run, with no atom moved. All the others leave it out. The coupling's change in the states at the Fermi level is only rough, above all near a band's edge, since its tetrahedra aren't corrected for the bands' curvature.", "No moments survive from a start with parallel spins."]}, "run_times": {"relaxation_and_ground_state": ["The learned potential PET-MAD, first guess at the structure, which DFT may not use (11 atoms): 13 s on 4 vCPUs (Intel Xeon).", "r²SCAN single point, 3 runs (11 atoms): from 6 s (128 k-points, light settings) to 21 s (128 k-points, spin-polarised, light settings) on 4 vCPUs, summing to 34 s.", "r²SCAN relaxation, 3 runs (11 atoms): from 11 s (128 k-points, 4 steps) to 14 s (128 k-points, 8 steps) on 16 vCPUs (AMD EPYC), summing to 37 s.", "r²SCAN single point with band energies (11 atoms, 144 k-points, bands at 91 k-points): 9 s on 16 vCPUs (AMD EPYC).", "r²SCAN single point with density of states (11 atoms, 64 k-points, 512-point k-mesh for the density of states): 21 s on 4 vCPUs (Intel Xeon).", "r²SCAN+SOC single point with density of states (11 atoms, 64 k-points, 512-point k-mesh for the density of states): 12 s on 16 vCPUs (AMD EPYC).", "Together these used 20 vCPU-minutes."]}}